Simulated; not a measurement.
{"formula": "Cu3Al", "space_group": "Fm-3m", "property": "dilute substitutional solute", "of": {"solute": "W"}, "method": {"name": "r²SCAN supercell, relaxed in a fixed cell and corrected for its strain", "program": "dft", "known_error": "In pure non-magnetic metals, plain r²SCAN missed 22 measured heats of solution by 0.13 eV on average and up to 0.5, 32 changes of volume by 0.6 Å³ and up to 3.8, with transition metals' the worst, and 18 bindings with a vacancy by 0.07 eV and up to 0.2, and all three heats at saturation were 0.3 to 0.7 eV too high; no compound was checked."}, "notes": ["One atom of W took the place of one of Cu or Al in a supercell of 64 atoms that repeats every 10.0 Å, and the atoms were relaxed in the fixed cell. Each of three unlike sites was calculated.", "No site between the atoms was calculated. Each relaxation kept its starting symmetry, so a lower form with less would have been missed. Zero-point motion and the entropy of vibrations are left out.", "An element's sites are numbered in the order in which the structure lists them.", "The remaining notes are on the crystal's structure and ground state.", "A real form can lie above another if it is made at high pressure or temperature. DFT can also misrank two forms, as r²SCAN puts rutile above anatase, and hcp Co above bcc."], "values": {"replaces": "Cu", "site": ["Cu", "4a", 0, 0, 0], "heat_of_solution_from_its_element_eV": 1.69, "chemical_potential_of_the_replaced_atom_for_that_heat_from_its_element_eV": -0.06, "heat_of_solution_at_saturation_eV": 1.69, "change_of_volume_Å3_per_solute_atom": 7.0}, "structure": {"cell": {"a": 5.782}, "sites": [["Cu", "4a", 0, 0, 0], ["Cu", "8c", 0.25, 0.25, 0.25], ["Al", "4b", 0.5, 0.5, 0.5]], "relaxed_in": "r²SCAN", "starting_structure": "a calculated one from the Materials Project"}, "ground_state": {"method": "r²SCAN", "program": "dft", "energy_above_hull_meV_per_atom": 17, "magnetic_order": "none"}, "notes_on_the_results": {"notes": ["Its heat of solution on Cu1 is 1.69 eV, counted from bcc W (space group Im-3m). That is for the growth of the host that favours the solute most, with a chemical potential, counted from the element at 0 K, of −0.06 eV for Cu, in equilibrium with solid Cu₉Al₄ from the Materials Project. It would be 1.97 eV on Cu2 and 2.39 eV on Al, in the growth that favours each. None of the compounds of W that were calculated would form first in that growth, so the heat at saturation is the same. The higher that is, the less dissolves.", "Relaxing moves the nearest atoms: 8 Cu by 0.07 Å outwards on average; 6 Al by 0.04 Å inwards on average. By the cell's stress and the host's bulk modulus, each atom of W would swell the crystal by 7.0 Å³, or 58% of a mean atom's volume. For the fixed cell's strain, 0.02 eV has been taken off its energy there. The W has next to no moment.", "The remaining notes are on the crystal's structure and ground state.", "The crystal lies 17 meV per atom above another structure of this formula, one from the Materials Project in space group Pmmn."]}, "run_times": {"this_property": ["Choice of a supercell: 2 s on 16 vCPUs (Intel Xeon).", "r²SCAN single point, 3 runs (4 atoms, 3,456 k-points): 6 to 9 s each on 4 vCPUs (Intel Xeon), summing to 22 s.", "r²SCAN single point, 6 runs (64 atoms): from 31 s (3×3×3 k-mesh, spin-polarised) to 91 s (6×6×6 k-mesh) on 16 vCPUs (AMD EPYC), summing to 5.4 min.", "r²SCAN relaxation in a fixed cell, 6 runs (64 atoms, 3×3×3 k-mesh): from 22 s (3 steps) to 45 s (4 steps) on 16 vCPUs (AMD EPYC), summing to 3.1 min.", "Together these used 2.3 vCPU-hours.", "Its runs, timed or not, include those on the perfect crystal, but not any shared ones behind its elements' energies and its competing phases."]}}